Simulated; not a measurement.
{"formula": "MnAu2", "space_group": "Pnma", "property": "orbital make-up of the electronic states", "method": {"name": "r²SCAN, with Löwdin's projections of the states", "program": "our DFT code", "known_error": "In our tests on 61 crystals, our DFT code and VASP agreed within 0.05 eV on a centre and 1 point on a share nine times in ten, but another choice of orbitals often changes a share by 10 to 60% of itself, and typically moves a centre by 0.1 eV, or by 0.3 for an early metal's d and 0.7 for a metal's p."}, "notes": ["Our DFT code projects the states on free atoms' orbitals, made orthogonal by Löwdin's method, and our own script averages over energy, so counts and shares are approximate.", "A shell's centre is the mean energy of the middle 80% of its filled states, over all its element's atoms, and its marks are the means around their 10% and 90% points. Its count includes its share of the bonds, so a formally empty shell has one too.", "Energies are from the Fermi level, and states are counted down to −12 eV. A shell may have gaps between its marks, so its centre is a mean and needn't be a level. Weight in a distant band can pull a mark far out, and the centre too.", "Densities of states are of both spins, and are converged to about 5%, except beside narrow peaks and in dips. Those at the Fermi level are averaged over about 0.1 eV, so beside a steep edge they take in its tail.", "These states are calculated without spin–orbit coupling, which would split Au 5d.", "The remaining notes are on the crystal's structure and ground state.", "r²SCAN can give a metal moments that are too large, or that the real one lacks, and can choose the wrong order.", "r²SCAN's large moments on Mn made several metals' volumes over 5% too large in our tests."], "caution": "Some of these results are doubtful; see the notes after them.", "values": {"filled_shells": {"Mn 3d": {"electrons_per_atom": 5.4, "centre_eV": -3.67, "lower_mark_eV": -5.7, "upper_mark_eV": -2.1}, "Au 5d": {"electrons_per_atom": 9.7, "centre_eV": -4.92, "lower_mark_eV": -6.6, "upper_mark_eV": -2.9}}, "states_at_the_fermi_level_per_eV_per_atom": 0.36, "mean_states_per_eV_per_atom_in_ranges_from_the_fermi_level": {"−1.5 to 0 eV": 0.32, "−0.3 to 0 eV": 0.37, "0 to 0.3 eV": 0.36, "0 to 1.5 eV": 0.55}, "shares_at_the_fermi_level_percent": {"Mn 3d": 30, "Au 5d": 14, "the rest": 56}, "states_at_the_fermi_level_per_eV_per_atom_of_its_element": {"Mn 3d": 0.32, "Au 5d": 0.076}}, "structure": {"cell": {"a": 5.747, "b": 4.11, "c": 8.547}, "sites": [["Mn", "4c", 0.1407, 0.25, 0.0891], ["Au", "4c", 0.1067, 0.25, 0.7611], ["Au", "4c", 0.1453, 0.25, 0.4235]], "relaxed_in": "r²SCAN", "starting_structure": "a calculated one from the Alexandria database"}, "ground_state": {"method": "r²SCAN", "program": "our DFT code", "energy_above_hull_meV_per_atom": 50, "magnetic_order": "antiferromagnetic"}, "notes_on_the_results": {"notes": ["Within 1.5 eV of the Fermi level the density of states, per eV and atom and averaged over about 0.1 eV, is highest (1.01) at the upper end of that range. Within 1.5 eV of the Fermi level it is lowest (0.29) at −0.95 eV.", "The rest of the states lies in shells that aren't named, such as most elements' outer s, or in no orbital, as between the atoms. At the Fermi level it is so large that the named shells are a poor description. Most metals' empty p shells aren't projected on, so their neighbours' counts and shares take in part of that weight.", "The remaining notes are on the crystal's structure and ground state.", "The crystal lies 50 meV per atom above another structure of this formula, one from the Materials Project in space group I4/mmm.", "In its magnetic order, a distortion strains the crystal by up to 0.4%, which is averaged out in the structure that is given."]}, "run_times": {"this_property": ["Our DFT code, r²SCAN single point with density of states (24 atoms, 144 k-points, 784-point k-mesh for the density of states, spin-polarised): 9.2 min on 16 vCPUs (Intel Xeon)."]}}